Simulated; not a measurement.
{"formula": "Mg8RuAu2", "space_group": "Immm", "property": "relaxed structure and formation energy", "method": {"name": "r²SCAN", "program": "our DFT code", "known_error": "On alloys and other crystals with few anions or none in our tests, it missed measured formation enthalpies by 0.05 eV per atom and volumes by 1.5% on average. Its competing phases and elements may have used any of our builds. Put on one zero, their energies agreed within 0.13 meV per atom in nine of ten, but about one magnetic run in fifty ended in another state."}, "notes": ["A learned potential took the relaxation's first steps, and DFT finished it. No distortion of lower symmetry was looked for, except any that an order of spins or orbitals brings, so the crystal may be unstable against one.", "The values with spin–orbit coupling rest on a further run, with no atom moved. All the others leave it out. In our tests on six compounds, our DFT code and VASP differed by 0.01 eV per atom on average in the coupling's effect on the formation energy.", "The hull is built from a list of measured and predicted phases of these elements, in the same method. Most of those were relaxed by a learned potential and then loosely by DFT, which in a few left the potential's cell as it was.", "In our tests the cohesive energies of 22 transition metals missed by 0.4 eV per atom on average, and a compound carries its elements' errors in proportion.", "The states at the Fermi level are averaged over about 0.1 eV.", "A label such as Mg1 counts that element's sites, in the structure's order.", "The formation energy is relative to hcp Mg, hcp Ru and fcc Au.", "Our list of phases has no other structure of this formula, so none was compared."], "values": {"formation_energy_eV_per_atom": -0.289, "energy_above_hull_meV_per_atom": 58, "cohesive_energy_eV_per_atom": 2.73, "band_gap_eV": 0.0, "states_at_fermi_level_per_eV_per_atom": 0.34, "unenhanced_sommerfeld_coefficient_mJ_per_K2_per_mol_of_atoms": 0.8, "density_g_per_cm3": 5.57, "volume_Å3_per_atom": 18.67, "magnetic_order": "none", "formation_energy_with_spin_orbit_eV_per_atom": -0.299, "band_gap_with_spin_orbit_eV": 0.0, "states_at_fermi_level_with_spin_orbit_per_eV_per_atom": 0.35, "dimensions_of_bonding": 3, "is_polar": false, "nearest_neighbours_Å": {"Mg–Au": 2.78, "Mg–Ru": 2.8}, "neighbours": {"Mg1": "2 Au at 2.82 Å, 7 Mg (2 at 2.84, 4 at 2.91 and 1 at 2.96 Å) and 2 Ru at 3.21 Å", "Mg2": "2 Ru at 2.80 Å, 8 Mg (2 at 2.84, 2 at 3.05 and 4 at 3.07 Å) and 2 Au at 3.00 Å", "Mg3": "3 Au (1 at 2.78 and 2 at 2.85 Å), 1 Ru at 2.80 Å and 8 Mg at 2.91 to 3.35 Å", "Ru": "12 Mg (8 at 2.80 and 4 at 3.21 Å)", "Au": "10 Mg at 2.78 to 3.00 Å"}, "shortest_distances_of_other_pairs_Å": {"Ru–Au": 3.68}, "lowest_mixture_of_other_formulas": [{"formula": "Mg3Au", "space_group": "P6_3cm", "share_of_atoms": 0.727, "formation_energy_eV_per_atom": -0.434, "structure_is_from": "the Materials Project"}, {"formula": "Mg3Ru2", "space_group": "P4_132", "share_of_atoms": 0.227, "formation_energy_eV_per_atom": -0.138, "structure_is_from": "the Materials Project"}, {"formula": "Mg", "share_of_atoms": 0.045}], "energy_above_that_mixture_meV_per_atom": 58}, "structure": {"cell": {"a": 4.474, "b": 7.554, "c": 12.155}, "sites": [["Mg", "4g", 0, 0.3041, 0], ["Mg", "4i", 0, 0, 0.138], ["Mg", "8l", 0, 0.2218, 0.3475], ["Ru", "2b", 0, 0.5, 0.5], ["Au", "4j", 0.5, 0, 0.3024]], "relaxed_in": "r²SCAN", "before_relaxation": {"source": "a calculated one from the Alexandria database", "space_group": "Immm", "cell": {"a": 4.486, "b": 7.466, "c": 12.574}, "sites": [["Mg", "4g", 0, 0.2981, 0], ["Mg", "4i", 0, 0, 0.1415], ["Mg", "8l", 0, 0.2234, 0.3491], ["Ru", "2b", 0, 0.5, 0.5], ["Au", "4j", 0.5, 0, 0.3057]]}}, "notes_on_the_results": {"notes": ["No lower state came from starting with parallel or opposed spins."]}, "run_times": {"relaxation_and_ground_state": ["The learned potential PET-MAD, first guess at the structure, which DFT may not use (11 atoms): 14 s on 4 vCPUs (AMD EPYC).", "Our DFT code, r²SCAN single point, 5 runs (11 atoms): from 11 s (256 k-points, light settings) to 24 s (192 k-points, spin-polarised, light settings) on 4 vCPUs (AMD EPYC), summing to 80 s.", "Our DFT code, r²SCAN single point, 4 runs: from 10 s (11 atoms, 480 k-points) to 24 s (22 atoms, 128 k-points, spin-polarised, light settings) on 16 vCPUs (AMD EPYC), summing to 70 s.", "Our DFT code, r²SCAN relaxation, 2 runs (11 atoms): 11 s (192 k-points, 6 steps) and 18 s (480 k-points, 5 steps) on 16 vCPUs (AMD EPYC).", "Our DFT code, r²SCAN single point with band energies (11 atoms, 288 k-points, bands at 193 k-points): 10 s on 16 vCPUs (AMD EPYC).", "Our DFT code, r²SCAN single point with density of states (11 atoms, 128 k-points, 1,024-point k-mesh for the density of states): 12 s on 16 vCPUs (AMD EPYC).", "Our DFT code, r²SCAN+SOC single point with density of states (11 atoms, 128 k-points, 1,024-point k-mesh for the density of states): 31 s on 16 vCPUs (AMD EPYC).", "Together these used 47 vCPU-minutes."]}}